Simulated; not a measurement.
{"formula": "Y3Sc4Pd4", "space_group": "Immm", "property": "plasma frequency and Fermi velocity", "method": {"name": "r²SCAN", "program": "The DFT code and BoltzTraP2 26.3.1", "known_error": "In our tests on 28 metals, its plasma frequencies missed the measured ones by 13% in the median and were mostly too high, most of all in the magnets Fe and FeSn, at 1.7 and 2.6 times the measured."}, "notes": ["BoltzTraP2 interpolated the bands from 965 irreducible k-points. The sums over the Fermi surface are at 300 K, without spin–orbit coupling. The plasma frequency is Drude's, unscreened. All electrons are taken to have one mean free path λ, which isn't calculated. Correlations that make electrons heavier are left out."], "values": {"plasma_frequency_eV": 2.12, "rms_fermi_velocity_1e5_m_per_s": 2.02, "resistivity_times_mean_free_path_1e-16_ohm_m2": 24.3, "lowest_plasma_frequency_eV": 1.31, "highest_plasma_frequency_eV": 2.59, "resistivity_times_mean_free_path_along_best_axis_1e-16_ohm_m2": 17.2, "resistivity_times_mean_free_path_along_worst_axis_1e-16_ohm_m2": 53.7}, "structure": {"cell": {"a": 4.428, "b": 7.577, "c": 14.637}, "sites": [["Y", "2a", 0, 0, 0], ["Y", "4j", 0.5, 0, 0.3902], ["Sc", "8l", 0, 0.2973, 0.3261], ["Pd", "4h", 0, 0.186, 0.5], ["Pd", "4i", 0, 0, 0.2143]], "relaxed_in": "r²SCAN", "starting_structure": "a calculated one from the Alexandria database"}, "ground_state": {"method": "r²SCAN", "program": "dft", "energy_above_hull_meV_per_atom": 79, "magnetic_order": "none"}, "notes_on_the_results": {"notes": ["The plasma frequency is 2.59 eV along a, 2.24 along b and 1.31 along c, with a root mean square of 2.12. On their own k-mesh, these sums have 0.93 states per eV and atom at the Fermi level.", "The resistivity times λ is 17.2 × 10⁻¹⁶ Ω m² along a, 21.4 along b and 53.7 along c, with a harmonic mean of 24.3."]}, "run_times": {"this_property": ["r²SCAN single point with band energies, 7 runs (11 atoms, 192 k-points): from 8 s (bands at 60 k-points) to 36 s (bands at 965 k-points) on 16 vCPUs (AMD EPYC), summing to 2.3 min.", "BoltzTraP2, band interpolation and Boltzmann transport, 4 runs (11 atoms, 8 bands): from 3 s (372 irreducible k-points) to 6 s (965 irreducible k-points) on 4 vCPUs (Intel Xeon), summing to 18 s.", "Together these used 39 vCPU-minutes."]}}